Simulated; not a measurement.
{"formula": "SrPd4Ag8", "space_group": "I4/mmm", "property": "electric field gradients and quadrupole couplings", "method": {"name": "r²SCAN", "program": "our DFT code", "known_error": "In our tests on 74 crystals, 83 quadrupole couplings of various elements lay typically 10% from the measured ones, and within 25% four times in five, though small ones can be far off."}, "notes": ["The gradients are for atoms at rest. Vzz is the tensor's principal value of largest size. A coupling is the size of eQVzz/h, for the isotope's tabulated quadrupole moment Q (Stone, IAEA, INDC(NDS)-0833, 2021). A site's number counts its element's sites in the structure's order.", "The gradient at Pd is what is left of large parts that cancel. In our repeats of gradients over 0.3 × 10²¹ V/m² that passed our other checks, our DFT code's and VASP's sizes differed by over a quarter at 3 of 36 sites of Pd and 12 of 55 of Pt."], "caution": "Some of these results are doubtful; see the notes after them.", "values": {"sites": {"Sr": {"Vzz_1e21_V_per_m2": 1.25, "asymmetry": 0.0, "isotope": "87Sr", "quadrupole_coupling_size_MHz": 9.23, "highest_NQR_line_MHz": 1.54}, "Pd": {"Vzz_1e21_V_per_m2": -5.32, "asymmetry": 0.85, "Vzz_axis": "at 46° to its shortest bond (to Ag)", "isotope": "105Pd", "quadrupole_coupling_size_MHz": 84.9, "highest_NQR_line_MHz": 23.0}, "Ag1": {"Vzz_1e21_V_per_m2": 6.66, "asymmetry": 0.9}, "Ag2": {"Vzz_1e21_V_per_m2": -9.22, "asymmetry": 0.31}}}, "structure": {"cell": {"a": 9.345, "c": 5.459}, "sites": [["Sr", "2a", 0, 0, 0], ["Pd", "8f", 0.25, 0.25, 0.25], ["Ag", "8i", 0.3494, 0, 0], ["Ag", "8j", 0.2769, 0.5, 0]], "relaxed_in": "r²SCAN", "starting_structure": "a calculated one from the Alexandria database"}, "ground_state": {"method": "r²SCAN", "program": "our DFT code", "energy_above_hull_meV_per_atom": 20, "magnetic_order": "none"}, "notes_on_the_results": {"notes": ["By Löwdin's projections, Pd's d orbitals hold 9.52 electrons, and dxy + dx²−y² − (dxz + dyz)/2 − dz² is +0.04, with z along the axis of Vzz. These counts move charge from anions to cations, so they compare only between sites with like neighbours, and to about 0.03 electron. A positive imbalance makes Vzz more positive, but uneven p orbitals, which aren't counted, often outweigh it.", "At Sr, Ag1 and Ag2, a coarser mesh of k-points may change the gradient by up to a quarter, or by 0.04 × 10²¹ V/m² where it is small.", "Where the asymmetry is near 1, Vzz's sign and axis say little."]}, "run_times": {"this_property": ["Our DFT code, r²SCAN single point with electric field gradients (13 atoms, 768 k-points): 15 s on 16 vCPUs (AMD EPYC).", "Our DFT code, r²SCAN single point with electric field gradients (13 atoms, 360 k-points): 24 s on 4 vCPUs (AMD EPYC).", "Our DFT code, r²SCAN single point (13 atoms, 360 k-points): 48 s on 4 vCPUs (AMD EPYC).", "Together these used 8.8 vCPU-minutes."]}}